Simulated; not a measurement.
{"formula": "CaAu2Zn2", "space_group": "P4/nmm", "property": "orbital make-up of the electronic states", "method": {"name": "r²SCAN, with Löwdin's projections of the states", "program": "our DFT code", "known_error": "In our tests on 61 crystals, our DFT code and VASP agreed within 0.05 eV on a centre and 1 point on a share nine times in ten, but another choice of orbitals often changes a share by 10 to 60% of itself, and typically moves a centre by 0.1 eV, or by 0.3 for an early metal's d and 0.7 for a metal's p."}, "notes": ["Our DFT code projects the states on free atoms' orbitals, made orthogonal by Löwdin's method, and our own script averages over energy, so counts and shares are approximate.", "A shell's centre is the mean energy of the middle 80% of its filled states, over all its element's atoms, and its marks are the means around their 10% and 90% points. Its count includes its share of the bonds, so a formally empty shell has one too.", "In our tests against measurement (in arXiv:1505.05245 and arXiv:2007.11150), r²SCAN put the d states of Zn and Cd 1.6 to 3.2 eV too high.", "Energies are from the Fermi level, and states are counted down to −12 eV, or −17 for Zn 3d. A shell may have gaps between its marks, so its centre is a mean and needn't be a level. Weight in a distant band can pull a mark far out, and the centre too.", "Densities of states are of both spins, and are converged to about 5%, except beside narrow peaks and in dips. Those at the Fermi level are averaged over about 0.1 eV, so beside a steep edge they take in its tail.", "The empty d shell of Ca is projected on for the shares, and not for the counts.", "The d shell of Ca is wide enough to take in part of the neighbours' states, so its weight at the Fermi level can be too high.", "These states are calculated without spin–orbit coupling, which would split Au 5d."], "caution": "Some of these results are doubtful; see the notes after them.", "values": {"filled_shells": {"Au 5d": {"electrons_per_atom": 9.8, "centre_eV": -4.92, "lower_mark_eV": -6.6, "upper_mark_eV": -3.8}, "Zn 3d": {"electrons_per_atom": 10.0, "centre_eV": -7.56, "lower_mark_eV": -7.8, "upper_mark_eV": -6.6}}, "states_at_the_fermi_level_per_eV_per_atom": 0.36, "mean_states_per_eV_per_atom_in_ranges_from_the_fermi_level": {"−1.5 to 0 eV": 0.32, "−0.3 to 0 eV": 0.36, "0 to 0.3 eV": 0.42, "0 to 1.5 eV": 0.43}, "shares_at_the_fermi_level_percent": {"Ca 3d": 25, "Au 5d": 6, "Zn 3d": 1, "the rest": 68}, "states_at_the_fermi_level_per_eV_per_atom_of_its_element": {"Ca 3d": 0.45, "Au 5d": 0.058, "Zn 3d": 0.005}}, "structure": {"origin_choice": 2, "cell": {"a": 4.286, "c": 10.89}, "sites": [["Ca", "2c", 0.25, 0.25, 0.2471], ["Au", "2a", 0.75, 0.25, 0], ["Au", "2c", 0.25, 0.25, 0.6373], ["Zn", "2b", 0.75, 0.25, 0.5], ["Zn", "2c", 0.25, 0.25, 0.8671]], "relaxed_in": "r²SCAN", "starting_structure": "a calculated one from the Alexandria database"}, "ground_state": {"method": "r²SCAN", "program": "our DFT code", "energy_above_hull_meV_per_atom": 24, "magnetic_order": "none"}, "notes_on_the_results": {"notes": ["Within 1.5 eV of the Fermi level the density of states, per eV and atom and averaged over about 0.1 eV, is highest (0.48) at +0.40 eV. Within 1.5 eV of the Fermi level it is lowest (0.17) at the lower end of that range.", "The rest of the states lies in shells that aren't named, such as most elements' outer s, or in no orbital, as between the atoms. At the Fermi level it is so large that the named shells are a poor description. Most metals' empty p shells aren't projected on, so their neighbours' counts and shares take in part of that weight.", "The remaining notes are on the crystal's structure and ground state.", "The crystal lies 24 meV per atom above another structure of this formula, one from OQMD in space group I4/mmm."]}, "run_times": {"this_property": ["Our DFT code, r²SCAN single point with density of states, 2 runs (10 atoms, 256 k-points, 1,350-point k-mesh for the density of states): 17 to 20 s each on 16 vCPUs (AMD EPYC).", "Of these, the runs added for the analysis of the shells (methods run: r²SCAN) used 5.3 vCPU-minutes.", "Of these, the runs added for the analysis of the Fermi level (methods run: r²SCAN) used 4.5 vCPU-minutes.", "A calculation may also rest on runs that weren't added for it."]}}